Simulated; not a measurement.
{"formula": "VMoRh3", "space_group": "C2/c", "property": "plasma frequency and Fermi velocity", "method": {"name": "r²SCAN", "program": "The DFT code and BoltzTraP2 26.3.1", "known_error": "In our tests on 28 metals, its plasma frequencies missed the measured ones by 13% in the median and were mostly too high, most of all in the magnets Fe and FeSn, at 1.7 and 2.6 times the measured."}, "notes": ["BoltzTraP2 interpolated the bands from 10638 irreducible k-points. The sums over the Fermi surface are at 300 K, without spin–orbit coupling. The plasma frequency is Drude's, unscreened. All electrons are taken to have one mean free path λ, which isn't calculated. Correlations that make electrons heavier are left out."], "caution": "Some of these results are doubtful; see the notes after them.", "structure": {"cell": {"a": 4.618, "b": 13.774, "c": 4.616, "beta": 107.95}, "sites": [["V", "4e", 0, 0.1432, 0.25], ["Mo", "4e", 0, 0.3529, 0.25], ["Rh", "4e", 0, 0.5538, 0.25], ["Rh", "4e", 0, 0.7501, 0.25], ["Rh", "4e", 0, 0.9458, 0.25]], "relaxed_in": "r²SCAN", "starting_structure": "a calculated one from the Alexandria database"}, "values": {"plasma_frequency_eV": 4.83, "rms_fermi_velocity_1e5_m_per_s": 3.61, "resistivity_times_mean_free_path_1e-16_ohm_m2": 8.51, "lowest_plasma_frequency_eV": 3.85, "highest_plasma_frequency_eV": 5.73, "resistivity_times_mean_free_path_along_best_axis_1e-16_ohm_m2": 6.45, "resistivity_times_mean_free_path_along_worst_axis_1e-16_ohm_m2": 13.1}, "ground_state": {"method": "r²SCAN", "program": "dft", "energy_above_hull_meV_per_atom": 75, "magnetic_order": "none"}, "notes_on_the_results": {"notes": ["The plasma frequency is 5.73 eV at 5° from [101], 4.72 at 5° from [10−1] and 3.85 along b, with a root mean square of 4.83. On their own k-mesh, these sums have 0.96 states per eV and atom at the Fermi level.", "The resistivity times λ is 6.45 × 10⁻¹⁶ Ω m² at 7° from [101], 8.26 at 7° from [10−1] and 13.1 along b, with a harmonic mean of 8.51.", "These figures aren't quite converged: between the two densest k-meshes that were used, the lowest, the middle and the highest plasma frequency differ by 0.06, 0.20 and 0.23 eV, and their root mean square by 4%."]}, "run_times": {"this_property": ["r²SCAN single point with band energies, 23 runs (10 atoms, 336 k-points): from 9 s (bands at 180 k-points) to 52 s (bands at 967 k-points) on 16 vCPUs (Intel Xeon), summing to 14 min.", "BoltzTraP2, band interpolation and Boltzmann transport, 3 runs (10 atoms, 9 bands): from 5 s (180 irreducible k-points) to 11 s (1,290 irreducible k-points) on 4 vCPUs, summing to 22 s.", "BoltzTraP2, band interpolation and Boltzmann transport, 2 runs (10 atoms, 9 bands): 34 s (3,441 irreducible k-points) and 4.8 min (10,638 irreducible k-points) on 32 vCPUs.", "Together these used 6.5 vCPU-hours."]}}